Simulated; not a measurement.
{"formula": "Ni21InB20", "space_group": "Pm-3m", "property": "phonon spectrum", "method": {"name": "harmonic phonons by finite displacements in r²SCAN", "program": "The DFT code for the forces and phonopy 4.13 for the interpolation, with our own scripts for the force constants and sums", "known_error": "In our tests on crystals that r²SCAN makes metals without moments, the entropy at 298 K was typically 2% from the measured one and at worst 13% too low (13 crystals), the highest optical frequency at Γ, without any longitudinal shift, typically 4% and at worst 14% (14), and the zone's boundary wasn't tested."}, "notes": ["The force constants are from frozen waves at 4 distinct wavevectors, on a superlattice that is at least 14 Å across.", "The electrons are smeared by 0.15 eV, which weakens any anomaly that comes from the Fermi surface.", "The sums over the modes are given whether or not the crystal survives to each temperature, and leave out anharmonicity, thermal expansion and the electrons' part.", "The k-points can move a metal's low modes far: in our tests a denser mesh raised one by half in one metal, and made a large imaginary one real in another.", "An instability that the Fermi surface causes between the calculated wavevectors could be missed, as could a weak one to a uniform strain.", "The Debye temperature is that of a Debye spectrum with the same mean frequency, and can lie far from the usual one, which rests on the sound waves.", "The dispersion's lines are in the reciprocal axes of the conventional cell, and run from Γ up to the wave that doubles the primitive cell. A point with * is interpolated, which is least sure for the lowest branches, and can make a real mode imaginary. Only the lowest and the highest modes are listed, and … stands for the rest."], "values": {"has_imaginary_modes": false, "highest_frequency_cm-1": 846, "optical_frequencies_at_gamma_cm-1": [78, 78, 78, 113, 113, 113, 120, 120, 120, 120, 120, 122, 123, 123, 123, 147, 147, 147, 163, 163, 164, 166, 166, 166, 169, 169, 169, 178, 178, 178, 180, 180, 180, 195, 195, 195, 203, 206, 207, 207, 208, 208, 208, 208, 208, 208, 215, 215, 233, 233, 233, 237, 237, 237, 257, 257, 257, 264, 264, 264, 278, 278, 278, 435, 436, 436, 436, 443, 443, 443, 443, 443, 460, 460, 460, 462, 462, 462, 496, 501, 501, 507, 507, 507, 510, 510, 510, 534, 534, 534, 540, 540, 540, 551, 551, 551, 556, 585, 585, 662, 662, 662, 688, 688, 688, 689, 710, 792, 792, 792, 808, 808, 815, 815, 815, 829, 829, 836, 836, 836, 837, 837, 837], "frequencies_at_zone_boundary_cm-1": {"X": [71, 71, 73, 73, 77, 94, 94, 104, 107, 111, 112, 112, 116, 119, 123, 125, 129, 129, 131, 131, 148, 156, 162, 164, 165, 165, 169, 172, 172, 179, 179, 182, 183, 185, 185, 194, 194, 198, 198, 202, 203, 203, 203, 209, 209, 211, 214, 216, 216, 219, 220, 233, 233, 233, 235, 243, 243, 244, 244, 256, 265, 269, 271, 271, 277, 277, 427, 435, 435, 436, 440, 440, 440, 447, 455, 459, 459, 461, 470, 470, 471, 472, 496, 499, 503, 503, 506, 510, 510, 516, 529, 533, 533, 537, 537, 542, 551, 551, 552, 553, 574, 577, 668, 668, 677, 677, 678, 678, 702, 702, 797, 798, 798, 799, 803, 806, 816, 816, 833, 834, 834, 834, 836, 841, 841, 845], "M": [74, 74, 75, 84, 95, 95, 97, 105, 105, 109, 113, 114, 118, 119, 123, 123, 127, 129, 130, 147, 150, 151, 151, 153, 156, 156, 167, 167, 178, 188, 188, 191, 191, 192, 199, 200, 200, 200, 201, 202, 202, 203, 204, 205, 208, 210, 210, 214, 221, 226, 226, 230, 231, 231, 239, 239, 243, 245, 245, 251, 258, 267, 267, 273, 276, 276, 418, 428, 440, 440, 441, 443, 445, 445, 450, 455, 461, 469, 469, 469, 469, 477, 484, 493, 496, 506, 506, 508, 508, 514, 529, 529, 535, 538, 538, 539, 546, 552, 556, 558, 560, 560, 662, 668, 668, 675, 685, 685, 700, 710, 782, 793, 793, 800, 804, 810, 810, 827, 828, 836, 839, 839, 839, 839, 842, 846], "R": [75, 75, 75, 94, 94, 94, 103, 103, 112, 112, 112, 125, 125, 125, 125, 125, 125, 133, 133, 138, 138, 138, 154, 154, 154, 158, 174, 174, 174, 185, 185, 185, 196, 199, 199, 204, 204, 204, 205, 205, 205, 207, 207, 207, 208, 208, 208, 212, 225, 226, 226, 229, 229, 229, 231, 231, 231, 256, 256, 256, 264, 264, 264, 273, 273, 273, 408, 439, 439, 439, 444, 444, 444, 449, 449, 459, 459, 467, 467, 467, 486, 486, 486, 489, 489, 489, 494, 511, 511, 511, 531, 531, 531, 535, 535, 535, 542, 547, 547, 547, 561, 561, 661, 661, 661, 671, 692, 692, 692, 712, 782, 782, 782, 801, 801, 821, 821, 821, 831, 831, 831, 841, 841, 845, 845, 845]}, "dispersion_cm-1": {"(ζ, 0, 0)": {"ζ = 0": [0, 0, 0, 78, 78, 78, 113, 113, 113, 119, 119, 119, 120, 120, 122, 123, 123, 123, 147, 147, 147, 163, 163, 164, 166, 166, 166, 169, 169, 169, 178, 178, 178, 180, 180, 180, 195, 195, 195, "…", 808, 808, 815, 815, 815, 829, 829, 836, 836, 836, 837, 837, 837], "ζ = 1/4*": [41, 41, 71, 77, 77, 85, 108, 108, 110, 112, 113, 113, 116, 121, 122, 123, 127, 127, 138, 138, 147, "…", 833, 834, 834, 836, 839, 839, 842], "ζ = 1/2": [71, 71, 73, 73, 77, 94, 94, 104, 107, 111, 112, 112, 116, 119, 123, 125, 129, 129, 131, 131, 148, "…", 833, 833, 834, 836, 841, 841, 845]}, "(ζ, ζ, 0)": {"ζ = 0": [0, 0, 0, 78, 78, 78, 113, 113, 113, 119, 119, 119, 120, 120, 122, 123, 123, 123, 147, 147, 147, 163, 163, 164, 166, 166, 166, 169, 169, 169, 178, 178, 178, 180, 180, 180, 195, 195, 195, "…", 808, 808, 815, 815, 815, 829, 829, 836, 836, 836, 837, 837, 837], "ζ = 1/4*": [57, 59, 75, 78, 80, 96, 106, 106, 107, 110, 110, 117, 119, 119, 123, 125, "…", 837, 838, 839, 840, 843], "ζ = 1/2": [74, 74, 75, 84, 95, 95, 97, 105, 105, 109, 113, 114, 118, 119, 123, 123, 127, 129, 130, "…", 836, 839, 839, 839, 839, 842, 846]}, "(ζ, ζ, ζ)": {"ζ = 0": [0, 0, 0, 78, 78, 78, 113, 113, 113, 119, 119, 119, 120, 120, 122, 123, 123, 123, 147, 147, 147, 163, 163, 164, 166, 166, 166, 169, 169, 169, 178, 178, 178, 180, 180, 180, 195, 195, 195, "…", 808, 808, 815, 815, 815, 829, 829, 836, 836, 836, 837, 837, 837], "ζ = 1/4*": [67, 67, 75, 81, 81, 103, 103, 106, 109, 109, 111, 112, 119, 119, 123, 127, 127, 132, 132, 137, 150, 153, "…", 816, 816, 833, 833, 837, 837, 837, 841, 842, 842], "ζ = 1/2": [75, 75, 75, 94, 94, 94, 103, 103, 112, 112, 112, 125, 125, 125, 125, 125, 125, 133, 133, 138, 138, 138, 154, 154, 154, 158, 174, 174, 174, 185, 185, 185, 196, 199, 199, "…", 801, 801, 821, 821, 821, 831, 831, 831, 841, 841, 845, 845, 845]}}, "density_of_states": {"bin_width_cm-1": 50, "percent_of_modes": [0, 5, 12, 13, 17, 6, 0, 0, 7, 8, 10, 4, 0, 5, 1, 3, 10]}, "mean_frequency_cm-1": 382, "mean_frequency_by_element_cm-1": {"Ni": 197, "In": 78, "B": 593}, "debye_temperature_of_the_mean_frequency_K": 733, "widest_gap_cm-1": 130, "branch_groups": [{"branches": 66, "range_cm-1": [0, 278], "kinetic_energy_percent": {"Ni": 92}}, {"branches": 24, "range_cm-1": [408, 516], "kinetic_energy_percent": {"B": 93}}, {"branches": 12, "range_cm-1": [529, 585], "kinetic_energy_percent": {"B": 95}}, {"branches": 8, "range_cm-1": [661, 712], "kinetic_energy_percent": {"B": 98}}, {"branches": 16, "range_cm-1": [782, 846], "kinetic_energy_percent": {"B": 99}}], "zero_point_energy_meV_per_atom": 71.1, "vibrational_free_energy_meV_per_atom": {"50 K": 71, "100 K": 69, "200 K": 60, "298 K": 44, "600 K": -41, "1000 K": -208}, "vibrational_entropy_J_per_K_mol_atoms": {"50 K": 1.1, "100 K": 4.8, "200 K": 12.6, "298 K": 19.3, "600 K": 33.9, "1000 K": 45.9}, "isochoric_heat_capacity_J_per_K_mol_atoms": {"50 K": 2.9, "100 K": 8.1, "200 K": 14.6, "298 K": 18.4, "600 K": 22.8, "1000 K": 24.1}, "isochoric_specific_heat_at_298_K_J_per_g_K": 0.495, "mean_on_site_force_constant_N_per_m": {"Ni": 159, "In": 43, "B": 242}, "rms_displacement_along_one_axis_at_298_K_Å": {"Ni": 0.073, "In": 0.105, "B": 0.067}, "rms_displacement_along_one_axis_at_0_K_Å": {"Ni": 0.041, "In": 0.044, "B": 0.055}}, "structure": {"cell": {"a": 7.114}, "sites": [["Ni", "3c", 0, 0.5, 0.5], ["Ni", "6e", 0.2677, 0, 0], ["Ni", "12j", 0.5, 0.2102, 0.2102], ["In", "1b", 0.5, 0.5, 0.5], ["B", "8g", 0.2072, 0.2072, 0.2072], ["B", "12i", 0, 0.3017, 0.3017]], "relaxed_in": "r²SCAN", "starting_structure": "a measured one from the Crystallography Open Database"}, "ground_state": {"method": "r²SCAN", "program": "dft", "energy_above_hull_meV_per_atom": 5, "magnetic_order": "none"}, "notes_on_the_results": {"notes": ["The zone's boundary is listed only where a wave doubles the cell. The softest mode there has 85% of its kinetic energy on In and 14% on Ni, and moves the atoms mostly across the wavevector. In moves furthest."]}, "run_times": {"this_property": ["r²SCAN single point, 37 runs: from 47 s (42 atoms, 256 k-points) to 19 min (84 atoms, 128 k-points) on 16 vCPUs, summing to 5.1 h.", "phonopy, phonon spectrum and thermal properties from given force constants (42 atoms): 2 s on 4 vCPUs (AMD EPYC).", "phonopy, phonon density of states from given force constants (42 atoms): 2 s on 4 vCPUs (AMD EPYC).", "phonopy, phonon dispersion from given force constants (42 atoms): 2 s on 4 vCPUs (AMD EPYC).", "Together these used 82 vCPU-hours."]}}